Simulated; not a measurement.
{"formula": "BaNi2P4", "space_group": "Immm", "property": "Seebeck coefficient against doping and temperature", "of": {"carriers": "electrons"}, "method": {"name": "Boltzmann equation at a constant relaxation time, on HSE06's bands with spin–orbit coupling, as our own script fitted them to its levels and r²SCAN's", "program": "The DFT code and BoltzTraP2 26.3.1", "known_error": "In our tests on five undoped semimetals at 300 K, it had the wrong sign in two, and missed the measured coefficients by 8 to 79 μV/K, while it gave another, Fe₂VAl, a false gap of about 1 eV. In later tests with the DFT code on ScAs and WSi₂, whose bands overlap by over 1 eV, it had the right signs, and missed their small coefficients by up to 7 μV/K. Our only test on a doped crystal whose bands overlap by over 0.1 eV in r²SCAN was Cu₃SbSe₄, which is really a semiconductor, and there it missed measured coefficients by up to 370 μV/K."}, "notes": ["Each mass is that of one parabolic band with as many electrons and the same conductivity or Seebeck coefficient. Those are of the electrons alone, and count the undoped crystal's own among them.", "The values without an axis are for grains of all orientations side by side.", "While one sign of carrier conducts, the coefficient depends on how the relaxation time changes with energy, and not on its length. The second set of values has scattering in proportion to the density of states, which in doped crystals missed measurements by more, nearly always falling short, and sometimes had the wrong sign. Among undoped semimetals it had the measured sign in CoSi, NbP, NbAs, TaAs and ScAs, but on r²SCAN's bands not in Fe₂VAl.", "Doping only moves the Fermi level in the static crystal's bands, which is crude at 10²¹ per cm³. Phonon drag and polarons are left out, and whether the crystal can be so doped or so heated isn't calculated."], "caution": "Some of these results are doubtful; see the notes after them.", "structure": {"cell": {"a": 5.805, "b": 6.389, "c": 6.623}, "sites": [["Ba", "2a", 0, 0, 0], ["Ni", "4f", 0.2301, 0.5, 0], ["P", "4h", 0, 0.2495, 0.5], ["P", "4j", 0.5, 0, 0.239]], "relaxed_in": "r²SCAN", "starting_structure": "a calculated one from the Materials Project"}, "values": {"net_doping_per_cm3": [1e+18, 1e+19, 1e+20, 1e+21], "seebeck_coefficient_microvolt_per_K": {"300 K": [7, 7, 7, 6], "600 K": [12, 12, 12, 11], "900 K": [18, 18, 17, 15]}, "seebeck_coefficient_with_scattering_by_density_of_states_microvolt_per_K": {"300 K": [-3, -3, -2, 3], "600 K": [-4, -4, -3, 4], "900 K": [-5, -5, -4, 5]}, "seebeck_coefficient_by_axis_microvolt_per_K": {"a": {"300 K": [3, 3, 3, 2], "600 K": [5, 5, 5, 4], "900 K": [8, 8, 8, 6]}, "b": {"300 K": [7, 7, 7, 11], "600 K": [14, 14, 14, 18], "900 K": [19, 19, 19, 24]}, "c": {"300 K": [9, 9, 9, 1], "600 K": [17, 17, 16, 4], "900 K": [25, 25, 23, 9]}}, "conductivity_over_relaxation_time_1e18_per_ohm_m_s": {"300 K": [250, 250, 250, 230], "600 K": [250, 250, 250, 230], "900 K": [250, 250, 250, 230]}, "conductivity_over_relaxation_time_by_axis_1e18_per_ohm_m_s": {"a": {"300 K": [180, 180, 180, 180], "600 K": [180, 180, 180, 180], "900 K": [180, 180, 180, 180]}, "b": {"300 K": [390, 390, 390, 340], "600 K": [390, 390, 380, 340], "900 K": [380, 380, 380, 340]}, "c": {"300 K": [180, 180, 180, 170], "600 K": [190, 190, 180, 170], "900 K": [190, 190, 190, 180]}}, "undoped_seebeck_coefficient_microvolt_per_K": {"300 K": 7, "600 K": 12, "900 K": 18}, "undoped_seebeck_coefficient_with_scattering_by_density_of_states_microvolt_per_K": {"300 K": -3, "600 K": -4, "900 K": -5}, "undoped_seebeck_coefficient_by_axis_microvolt_per_K": {"a": {"300 K": 3, "600 K": 5, "900 K": 8}, "b": {"300 K": 7, "600 K": 14, "900 K": 19}, "c": {"300 K": 9, "600 K": 17, "900 K": 25}}, "undoped_conductivity_over_relaxation_time_1e18_per_ohm_m_s": {"300 K": 250, "600 K": 250, "900 K": 250}, "undoped_conductivity_over_relaxation_time_by_axis_1e18_per_ohm_m_s": {"a": {"300 K": 180, "600 K": 180, "900 K": 180}, "b": {"300 K": 390, "600 K": 390, "900 K": 380}, "c": {"300 K": 180, "600 K": 190, "900 K": 190}}, "undoped_carriers_of_each_sign_per_cm3": {"300 K": 1.8e+21, "600 K": 1.9e+21, "900 K": 1.9e+21}, "fermi_level_above_the_conduction_band_bottom_eV": {"300 K": [0.71, 0.71, 0.72, 0.81], "600 K": [0.71, 0.71, 0.72, 0.82], "900 K": [0.72, 0.72, 0.73, 0.82]}, "conductivity_mass_in_electron_masses": {"300 K": [0.48, 0.48, 0.48, 0.51], "600 K": [0.48, 0.48, 0.48, 0.51], "900 K": [0.49, 0.49, 0.49, 0.52]}, "seebeck_mass_in_electron_masses": {"300 K": [0.49, 0.49, 0.49, 0.5], "600 K": [0.52, 0.52, 0.52, 0.54], "900 K": [0.55, 0.55, 0.55, 0.57]}, "overlap_of_these_bands_eV": 1.3}, "ground_state": {"method": "r²SCAN", "program": "dft", "energy_above_hull_meV_per_atom": 0, "magnetic_order": "none"}, "notes_on_the_results": {"notes": ["The bands are r²SCAN's, corrected by a fit to HSE06's own levels at 79 k-points. Near the edges the fit misses a point that is left out of it by about 11 meV, on average.", "The bands have an overlap of 1.30 eV, against an overlap of 1.32 eV in r²SCAN with spin–orbit coupling. A narrow gap or an overlap can change much with the method, and these results with it.", "Within 0.3 eV of their bottom, the conduction bands have minima at a point near k = (0.13, 0, 0.04) (2 valleys). Here k is in the reciprocal axes of the conventional cell. Valleys with a barrier of under 15 meV between them count as one.", "BoltzTraP2 interpolated the bands from 835 k-points that symmetry leaves distinct, and misses further points in and around the overlap by about 5 meV.", "If the real crystal has a gap, even HSE06 may leave it too narrow or closed, since the structure was relaxed without one, which can move the bonds that set it.", "The undoped crystal's own electrons and holes change the coefficient by 10 μV/K or more up to 10²¹ per cm³ at 300 K, up to 10²¹ at 600 K and up to 10²¹ at 900 K, and the second set's often at heavier doping and lower temperature too. Those values, of which some even have their sign reversed, hang on the overlap, and on giving electrons and holes the same relaxation time.", "The undoped values hang on the overlap, and the coefficient above all on the assumption that electrons and holes have the same relaxation time. At 300, 600 and 900 K the two sets disagree even in its sign, so the bands alone don't settle it.", "No doping that was calculated gives the coefficient the carriers' own sign, so they have no power factor."]}, "run_times": {"this_property": ["r²SCAN+SOC single point with band energies, 11 runs (7 atoms, 500 k-points): from 12 s (bands at 12 k-points) to 26 s (bands at 133 k-points) on 16 vCPUs (AMD EPYC), summing to 3.6 min.", "Gaussian-process model of a hybrid's correction to the bands, 4 runs: 1 to 2 s each on 4 vCPUs (AMD EPYC), summing to 6 s.", "HSE06+SOC single point with band energies, 3 runs (7 atoms, 45 k-points, light settings): from 47 s (bands at 20 k-points) to 57 s (bands at 27 k-points) on 16 vCPUs (AMD EPYC), summing to 2.6 min.", "BoltzTraP2, band interpolation and Boltzmann transport (7 atoms, 8 bands, 835 irreducible k-points): 32 s on 4 vCPUs (AMD EPYC).", "BoltzTraP2, band interpolation and search for valleys (7 atoms, 8 bands, 835 irreducible k-points): 27 s on 4 vCPUs (AMD EPYC).", "Together these used 1.7 vCPU-hours."]}}